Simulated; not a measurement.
{"formula": "Sr3CuN2", "space_group": "C2/c", "property": "magnetic ground state among collinear orders", "method": {"name": "r²SCAN", "program": "dft", "known_error": "On insulators without a U in our tests, it told rightly whether a magnet has a net moment or is an antiferromagnet in 124 of 135, missed measured ordered moments by 0.4 μB on average, and gave an order to 9 of 22 that really have none. Its competing phases and elements may have used any of our builds. Put on one zero, their energies agreed within 0.13 meV per atom in nine of ten, but about one magnetic run in fifty ended in another state."}, "notes": ["The moments are spins alone, and a site's is that within a sphere whose radius is about 0.4 of its atom's shortest bond.", "A label such as Sr2 counts that element's sites, in the structure's order."], "caution": "Some of these results are doubtful; see the notes after them.", "values": {"magnetic_order": "antiferromagnetic", "kind_of_order_is_decided_in_this_method": true, "net_moment_μB_per_formula_unit": 0.0, "site_moments_μB": {"Sr2": [0.03, -0.03], "Cu": [0.01, -0.01], "N": [0.01, -0.01]}, "list_of_orders": [{"order": "the ground state's order (spins opposed in all of the Sr2–Sr2 pairs at 3.59 Å)", "energy_meV_per_magnetic_atom": -34}, {"order": "an opposed order", "energy_meV_per_magnetic_atom": -34}, {"order": "spins opposed in half of the N–Sr2 pairs at 2.67 Å, half of the Sr2–Sr2 pairs at 3.59 Å and none of the N–N pairs at 3.77 Å", "energy_meV_per_magnetic_atom": -18.7}, {"order": "parallel spins", "energy_meV_per_magnetic_atom": 0}]}, "structure": {"cell": {"a": 12.398, "b": 5.917, "c": 7.523, "beta": 107.76}, "sites": [["Sr", "4e", 0, 0.4753, 0.25], ["Sr", "8f", 0.2051, 0.037, 0.8411], ["Cu", "4a", 0, 0, 0], ["N", "8f", 0.1085, 0.2343, 0.0527]], "relaxed_in": "r²SCAN", "starting_structure": "a calculated one from the Alexandria database"}, "ground_state": {"method": "r²SCAN", "program": "dft", "energy_above_hull_meV_per_atom": 98}, "notes_on_the_results": {"notes": ["By their coarse meshes of k-points, the list's energies can be several meV off.", "Spins are parallel out to 3.42 Å, and opposed in all of the Sr2–Sr2 pairs at 3.58 Å and in all at 3.79 Å. Each spin is spread over several atoms or lies between them. The spin density's absolute value adds up to 0.72 μB per formula unit, and the moments within atomic spheres, without their signs, to 0.08. The state that counts as parallel spins has a net moment of 0.80 μB per formula unit.", "This is the lowest state found from 19 collinear starts. The list's distances and energies, per magnetic atom, are from rougher runs with fewer k-points, on the structure relaxed from parallel spins. With the two compared states relaxed and with the full k-points, this state lies 35 meV per magnetic atom below parallel spins. Most of the moment lies outside the spheres of the atoms that count as magnetic, so these energies aren't couplings between those atoms' spins. The list leaves out the starts that lost their opposed spins, or that were compared only on other k-points, and some higher states. The atoms that count as magnetic here are 2/3 of the Sr."]}}